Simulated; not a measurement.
{"formula": "NbMnP", "space_group": "Pnma", "property": "shifts of the vibrations at Γ with pressure", "method": {"name": "harmonic modes at Γ, from force constants by displacements in r²SCAN, in cells with 2% less and more volume, with the shape and atoms relaxed, in the same magnetic order", "program": "The DFT code, with our own scripts for the modes and their slopes", "known_error": "In our only test on a metal, Sb, the slope was nearly twice the measured one, while in 14 insulators without moments, half of 62 measured slopes, all under 10 cm⁻¹ per GPa, were met within 0.4."}, "notes": ["A Grüneisen parameter is −d ln ν/d ln V, and a slope is that times the frequency over the bulk modulus, both at zero pressure and 0 K.", "In our tests, two codes' Grüneisen parameters differed by up to 0.15 for lines above 170 cm⁻¹, and mostly by up to 0.4 for those from 90 to 150, and none under 90 was compared. For a line near 90 cm⁻¹ that pressure softens fast, they were −5.9 and −4.4.", "In our tests on 20 non-magnetic metals in r²SCAN, 1.5 times the k-points along each axis changed the highest line's Grüneisen parameter by 3% or less in 18, and by 10 and 14% in the other two.", "The k-points can move a metal's low modes far: in our tests a denser mesh raised one by half in one metal, and made a large imaginary one real in another.", "The remaining notes are on the crystal's structure and ground state.", "r²SCAN can give a metal moments that are too large, or that the real one lacks, and can choose the wrong order."], "caution": "Some of these results are doubtful; see the notes after them.", "values": {"highest_mode_slope_cm-1_per_GPa": 3.3, "highest_mode_gruneisen_parameter": 1.49, "least_gruneisen_parameter_of_modes_from_50_cm-1": 1.28, "modes": [{"frequency_cm-1": 139, "symmetry": "Ag", "allowed_in": "Raman", "gruneisen_parameter": 2.2, "slope_cm-1_per_GPa": 1.7, "kinetic_energy_and_motion": "Nb 76%"}, {"frequency_cm-1": 141, "symmetry": "B1g", "allowed_in": "Raman", "gruneisen_parameter": 2.0, "slope_cm-1_per_GPa": 1.6, "kinetic_energy_and_motion": "Nb 89%"}, {"frequency_cm-1": 150, "symmetry": "B1u", "allowed_in": "infrared", "gruneisen_parameter": 2.1, "slope_cm-1_per_GPa": 1.8, "kinetic_energy_and_motion": "Nb 50%, Mn 39%"}, {"frequency_cm-1": 161, "symmetry": "Au", "allowed_in": "neither Raman nor infrared", "gruneisen_parameter": 2.2, "slope_cm-1_per_GPa": 2.0, "kinetic_energy_and_motion": "Mn 67%, Nb 23%"}, {"frequency_cm-1": 164, "symmetry": "B3g", "allowed_in": "Raman", "gruneisen_parameter": 2.3, "slope_cm-1_per_GPa": 2.1, "kinetic_energy_and_motion": "Nb 91%"}, {"frequency_cm-1": 165, "symmetry": "B2g", "allowed_in": "Raman", "gruneisen_parameter": 2.1, "slope_cm-1_per_GPa": 1.9, "kinetic_energy_and_motion": "Nb 89%"}, {"frequency_cm-1": 166, "symmetry": "B3u", "allowed_in": "infrared", "gruneisen_parameter": 2.1, "slope_cm-1_per_GPa": 2.0, "kinetic_energy_and_motion": "Nb 94%"}, {"frequency_cm-1": 167, "symmetry": "Au", "allowed_in": "neither Raman nor infrared", "gruneisen_parameter": 1.6, "slope_cm-1_per_GPa": 1.5, "kinetic_energy_and_motion": "Nb 77%, Mn 21%"}, {"frequency_cm-1": 172, "symmetry": "Ag", "allowed_in": "Raman", "gruneisen_parameter": 1.36, "slope_cm-1_per_GPa": 1.3, "kinetic_energy_and_motion": "Nb 75%, P 17%"}, {"frequency_cm-1": 202, "symmetry": "B3u", "allowed_in": "infrared", "gruneisen_parameter": 1.88, "slope_cm-1_per_GPa": 2.1, "kinetic_energy_and_motion": "Mn 61%, Nb 30%"}, {"frequency_cm-1": 202, "symmetry": "B2g", "allowed_in": "Raman", "gruneisen_parameter": 1.82, "slope_cm-1_per_GPa": 2.0, "kinetic_energy_and_motion": "Nb 98%"}, {"frequency_cm-1": 205, "symmetry": "B2u", "allowed_in": "infrared", "gruneisen_parameter": 1.81, "slope_cm-1_per_GPa": 2.0, "kinetic_energy_and_motion": "Mn 60%, Nb 39%"}, {"frequency_cm-1": 208, "symmetry": "B1g", "allowed_in": "Raman", "gruneisen_parameter": 1.66, "slope_cm-1_per_GPa": 1.9, "kinetic_energy_and_motion": "Mn 84%, P 16%"}, {"frequency_cm-1": 223, "symmetry": "B1u", "allowed_in": "infrared", "gruneisen_parameter": 2.06, "slope_cm-1_per_GPa": 2.5, "kinetic_energy_and_motion": "Mn 59%, Nb 41%"}, {"frequency_cm-1": 226, "symmetry": "B3g", "allowed_in": "Raman", "gruneisen_parameter": 1.28, "slope_cm-1_per_GPa": 1.6, "kinetic_energy_and_motion": "Mn 76%"}, {"frequency_cm-1": 230, "symmetry": "B1u", "allowed_in": "infrared", "gruneisen_parameter": 1.8, "slope_cm-1_per_GPa": 2.3, "kinetic_energy_and_motion": "Nb 49%, Mn 38%"}, {"frequency_cm-1": 231, "symmetry": "Ag", "allowed_in": "Raman", "gruneisen_parameter": 1.78, "slope_cm-1_per_GPa": 2.3, "kinetic_energy_and_motion": "Mn 68%, Nb 19%"}, {"frequency_cm-1": 252, "symmetry": "B3u", "allowed_in": "infrared", "gruneisen_parameter": 1.82, "slope_cm-1_per_GPa": 2.5, "kinetic_energy_and_motion": "Mn 83%"}, {"frequency_cm-1": 256, "symmetry": "B2g", "allowed_in": "Raman", "gruneisen_parameter": 1.63, "slope_cm-1_per_GPa": 2.3, "kinetic_energy_and_motion": "Mn 84%"}, {"frequency_cm-1": 259, "symmetry": "Ag", "allowed_in": "Raman", "gruneisen_parameter": 1.78, "slope_cm-1_per_GPa": 2.5, "kinetic_energy_and_motion": "Mn 73%, Nb 16%"}, {"frequency_cm-1": 262, "symmetry": "B2g", "allowed_in": "Raman", "gruneisen_parameter": 1.88, "slope_cm-1_per_GPa": 2.7, "kinetic_energy_and_motion": "Mn 94%"}, {"frequency_cm-1": 335, "symmetry": "B3u", "allowed_in": "infrared", "gruneisen_parameter": 1.87, "slope_cm-1_per_GPa": 3.5, "kinetic_energy_and_motion": "P 88%"}, {"frequency_cm-1": 340, "symmetry": "B2g", "allowed_in": "Raman", "gruneisen_parameter": 1.41, "slope_cm-1_per_GPa": 2.6, "kinetic_energy_and_motion": "P 88%; stretches Mn–P"}, {"frequency_cm-1": 353, "symmetry": "Ag", "allowed_in": "Raman", "gruneisen_parameter": 2.0, "slope_cm-1_per_GPa": 3.9, "kinetic_energy_and_motion": "P 73%, Mn 15%; stretches Mn–P"}, {"frequency_cm-1": 373, "symmetry": "Au", "allowed_in": "neither Raman nor infrared", "gruneisen_parameter": 1.68, "slope_cm-1_per_GPa": 3.5, "kinetic_energy_and_motion": "P 88%; stretches Mn–P"}, {"frequency_cm-1": 376, "symmetry": "B1u", "allowed_in": "infrared", "gruneisen_parameter": 1.66, "slope_cm-1_per_GPa": 3.4, "kinetic_energy_and_motion": "P 84%; stretches Mn–P"}, {"frequency_cm-1": 376, "symmetry": "B3u", "allowed_in": "infrared", "gruneisen_parameter": 1.63, "slope_cm-1_per_GPa": 3.4, "kinetic_energy_and_motion": "P 79%, Mn 20%; stretches Mn–P"}, {"frequency_cm-1": 377, "symmetry": "B3g", "allowed_in": "Raman", "gruneisen_parameter": 1.76, "slope_cm-1_per_GPa": 3.6, "kinetic_energy_and_motion": "P 85%; stretches Mn–P"}, {"frequency_cm-1": 379, "symmetry": "B2g", "allowed_in": "Raman", "gruneisen_parameter": 1.57, "slope_cm-1_per_GPa": 3.3, "kinetic_energy_and_motion": "P 90%; stretches Mn–P"}, {"frequency_cm-1": 380, "symmetry": "B2u", "allowed_in": "infrared", "gruneisen_parameter": 1.68, "slope_cm-1_per_GPa": 3.5, "kinetic_energy_and_motion": "P 82%; stretches Mn–P"}, {"frequency_cm-1": 389, "symmetry": "Ag", "allowed_in": "Raman", "gruneisen_parameter": 1.46, "slope_cm-1_per_GPa": 3.1, "kinetic_energy_and_motion": "P 74%, Mn 24%; stretches Mn–P"}, {"frequency_cm-1": 399, "symmetry": "B1g", "allowed_in": "Raman", "gruneisen_parameter": 1.73, "slope_cm-1_per_GPa": 3.8, "kinetic_energy_and_motion": "P 74%, Mn 15%; stretches Mn–P"}, {"frequency_cm-1": 400, "symmetry": "B1u", "allowed_in": "infrared", "gruneisen_parameter": 1.49, "slope_cm-1_per_GPa": 3.3, "kinetic_energy_and_motion": "P 75%, Mn 22%; stretches Mn–P"}], "bulk_modulus_GPa": 181, "percent_change_of_axes_for_1_percent_of_volume": {"a": 0.29, "b": 0.27, "c": 0.44}}, "structure": {"cell": {"a": 6.22, "b": 3.504, "c": 7.421}, "sites": [["Nb", "4c", 0.0332, 0.25, 0.1669], ["Mn", "4c", 0.1392, 0.25, 0.5611], ["P", "4c", 0.267, 0.25, 0.8678]], "relaxed_in": "r²SCAN", "starting_structure": "a calculated one from the Materials Project"}, "ground_state": {"method": "r²SCAN", "program": "dft", "energy_above_hull_meV_per_atom": 0, "magnetic_order": "antiferromagnetic"}, "notes_on_the_results": {"notes": ["If it's really a metal, free electrons largely hide the infrared lines.", "A separate calculation of its harmonic spectrum, by frozen waves, found no imaginary mode at its own wavevectors."]}, "run_times": {"this_property": ["r²SCAN relaxation in a fixed cell, 6 runs (12 atoms, 540 k-points, spin-polarised): from 28 s (2 steps) to 70 s (4 steps) on 16 vCPUs, summing to 4.5 min.", "r²SCAN finite-difference Γ-point phonons with their ground state, 3 runs (12 atoms, 540 k-points, spin-polarised): 23 to 26 min each on 16 vCPUs (AMD EPYC), summing to 73 min.", "Together these used 21 vCPU-hours."]}}